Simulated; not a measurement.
{"property": "formation energy and charge levels of a defect in a 2D semiconductor or insulator", "host": "monolayer MoSe₂ (2H)", "formula": "MoSe2", "defect": "an interstitial of Mn inside the layer", "symbol": "Mn_i", "series": ["Interstitials in monolayer MoSe₂, with what is put in changing", "Monolayers with Mn as an interstitial, with the host changing"], "method": "Plane-wave PAW DFT in our DFT code, on a free-standing monolayer that repeats only in its plane, with no symmetry and no vibrations. r²SCAN+rVV10 made 114 rough relaxations in a cell of 48 sites at one k-point, from different sites, remade bonds, random moves and net spins, and from the lowest neutral shapes among 120 relaxations in the learned potential PET-MAD and in another. r²SCAN+rVV10 relaxed the lowest few at each charge in the main cell of 108 sites at Γ, and HSE06, which has no dispersion here, relaxed the lowest few of those, and each charge's shape at the next. r²SCAN+rVV10 also tried HSE06's lowest. rev-vdW-DF2 relaxed only r²SCAN+rVV10's lowest, or failing that HSE06's. Each of these three functionals has its own lattice, which is held. Forces were brought under 0.025 eV/Å. The charges from −2 to +2 were tried. The screened hybrid is a single point on HSE06's structure. It is r²SCAN with a share of exact exchange that follows the sheet's calculated screening, from 6% at short range to 100% at long range. Spin–orbit coupling is only in the values that name it, which are single points with any moment along the normal. Each listed charge's lowest state in the main cell was tested by our DFT code's search for lower electronic states. A charged cell is corrected to a lone defect by our own form of the dielectric-slab correction (after Komsa and others, Phys. Rev. X 4, 031044), with r²SCAN+rVV10's static polarisabilities and the far atoms' potentials.", "lab_check_and_known_error": "This kind missed its lab check for levels, sites and ionisation energies, and passed it for the type of doping. The levels were measured by tunnelling in Mo and W dichalcogenides on substrates, while these sheets are free, and are themselves uncertain by 0.1 to 0.35 eV. With spin–orbit shifts added, HSE06's one-electron levels missed 21 measured depths by 0.30 eV on average (14% of the gap, against a mark of 10%), mostly by being shallower, and ordered 87% of clearly different pairs rightly. Its charge transition levels missed 12 by 0.29 eV (15%), the screened hybrid's by 0.27 (14%), and both ordered only 55% rightly. HSE06 had the measured type of doping in 24 of 26 cases, and the site, shape or spin in 10 of 14, some of them measured on thicker crystals, and two hosts' ionisation energies missed by 3% on average. Before doubtful measurements were set aside those were 25 of 29, 10 of 15 and, for three hosts, 6%. No formation energy was checked against a measurement. In r²SCAN+rVV10, and mostly in Mo and W dichalcogenides, a cell about twice as large moved formation energies and levels by 0.02 eV on average (under 1% of the mean energy or gap), though a shallow carrier's can move by 0.2. In that functional VASP repeated 49 formation energies to 0.02 eV on average (0.7% of their mean size), and 99 levels to under 0.01 eV (0.3% of the gap). In 59 cases from across this kind, a search with three times the starts found an HSE06 state that was over 0.1 eV lower (4% of a typical gap) at 10 of 195 charges, by up to 0.85 eV, though at none in a Mo or W dichalcogenide.", "definitions": "A defect counts as named while its guests stay near their sites and no other atom leaves its own by most of a bond. Other defects of the same atoms, such as swaps, weren't searched in full. Charge transition levels are thermodynamic, between the lowest shapes and spins found at each charge, and include the weakly screened energy of charging a sheet in vacuum. Of the band gaps, only the screened hybrid's and G₀W₀'s have that energy too, so a level just beyond another method's edge (a negative depth) can be inside a free sheet's gap. The screened hybrid's depths can be a few tenths of an eV too large, as its gap is mostly wider than G₀W₀'s and lacks spin–orbit coupling. A substrate or a dielectric would narrow the gap, and make donors and acceptors shallower. A carrier spreads over the cell if its mean weight on the outer half of the atoms is over 60% of that on all. A charge that is only such a carrier isn't counted, and a method that doesn't hold a charge has no value for its levels. A defect that is positive at mid-gap acts as a donor, and one that is negative as an acceptor, while a neutral one may still be a deep trap. There two charges are given where a level lies within 0.1 eV, and a neutral defect's spread carrier counts as given up. The screening length is 2π times the in-plane polarisability. One-electron levels are Kohn–Sham eigenvalues above that method's valence band, aligned by the far atoms with no charge correction. They're among the ten bands on either side of the last filled one, less those that spread over the cell. Without spin or spin–orbit coupling each holds two electrons. HSE06's solid reservoirs have r²SCAN+rVV10's cells, which are scaled to its own minimum unless they hold layers, chains or molecules. In a limit that is rich in one of the host's elements, the monolayer sets the other's, and no further compound is considered. A method in which the monolayer is unstable against its elements has no such limits. Heights count from the bent sheet, and nearest atoms are in Å from the defect's middle, with z along the normal. Moments are Hirshfeld's. A small v is a vacancy.", "notes": ["The functionals differ over magnetic metals, and HSE06 suits them least, so formation energies from metallic Mn are less sure, though the levels don't rest on that. In HSE06, r²SCAN+rVV10 and rev-vdW-DF2 that metal has 4.0, 2.8 and 0.5 μB, and a cohesion of 2.3, 3.3 and 4.0 eV an atom.", "In HSE06 and r²SCAN+rVV10 neutral Mn_i is metastable, since the same atoms are lower as another defect, which is described at the end. No barrier between them was calculated, and no other neutral value is of that form.", "Mn_i(+1) has opposed moments in HSE06, which favours them, so it may be a broken-symmetry stand-in for the true spin state. Its largest moment is 2.9 μB there, and 2.2 in r²SCAN+rVV10.", "Mn_i(-1) has opposed moments in HSE06, which favours them, so it may be a broken-symmetry stand-in for the true spin state. Its largest moment is 3.3 μB there, and 2.7 in r²SCAN+rVV10.", "Mn_i(-1) ended with other moments in rev-vdW-DF2 than it started with.", "In HSE06 the level to the charge +2 lies well inside the valence band, and isn't listed.", "In HSE06 the level to the charge -2 lies well inside the conduction band, and isn't listed."], "host_values": {"lattice_constants_Å": {"HSE06": [3.281], "r²SCAN+rVV10": [3.304], "rev-vdW-DF2": [3.304]}, "bonds_in_HSE06_Å": {"Mo–Se": [2.51]}, "band_gap_eV": {"HSE06": 1.98, "screened hybrid": 2.44, "r²SCAN+rVV10": 1.57, "rev-vdW-DF2": 1.49, "r²SCAN+rVV10 with spin–orbit coupling": 1.46, "G₀W₀ from r²SCAN, on HSE06's structure": 2.18}, "valence_band_from_the_vacuum_eV": {"HSE06": -5.72, "screened hybrid": -5.99, "r²SCAN+rVV10": -5.58, "rev-vdW-DF2": -5.53, "r²SCAN+rVV10 with spin–orbit coupling": -5.48}, "static_screening_length_in_r²SCAN+rVV10_Å": 49.5, "carriers_trapped_by_the_perfect_sheet": {"about": "In the same cells and methods, the sheet with no defect was searched for a pair of holes or of electrons that traps itself, from joined atoms and broken bonds, and in HSE06 for a single carrier, from a few distortions. A positive depth means that they are lower trapped than in the band, and a negative one that the state is metastable. No barrier to trapping was calculated, and none of this was checked against a measurement.", "states": [{"carriers": "an electron", "structure_in_HSE06": "No bond is made or broken. The largest moment is 0.53 μB, on Mo.", "transition": "(0/-1)", "below_the_conduction_band_eV": {"HSE06": -0.29, "screened hybrid": -0.07}}]}, "formation_energy_eV_per_formula_unit": {"HSE06": -2.31, "r²SCAN+rVV10": -2.05, "rev-vdW-DF2": -1.85}}, "formation_energy_when_neutral_eV": {"caution": "Some of these results are doubtful; see the notes after them.", "from α-Mn": {"HSE06": 3.36, "r²SCAN+rVV10": 2.91, "rev-vdW-DF2": 3.04}, "notes_on_the_results": {"caution": ["At the charge 0 the same atoms were 1.4 eV lower as another defect, in HSE06, which isn't counted."]}}, "energy_released_as_the_free_neutral_atom_joins_the_sheet_eV": {"HSE06": -1.11, "r²SCAN+rVV10": 0.42, "rev-vdW-DF2": 0.97}, "charge_with_the_Fermi_level_at_mid_gap": {"HSE06": "0", "screened hybrid": "0", "r²SCAN+rVV10": "0", "rev-vdW-DF2": "0"}, "charges_stable_within_the_gap": {"HSE06": [1, 0, -1], "screened hybrid": [1, 0, -1]}, "charge_transition_levels": [{"transition": "(+1/0)", "caution": "Some of these results are doubtful; see the notes after them.", "from_the_vacuum_eV": {"HSE06": -5.11, "screened hybrid": -5.08, "r²SCAN+rVV10": -5.11, "rev-vdW-DF2": -5.07, "r²SCAN+rVV10 with spin–orbit coupling": -5.1}, "above_the_valence_band_eV": {"HSE06": 0.61, "screened hybrid": 0.9, "r²SCAN+rVV10": 0.47, "rev-vdW-DF2": 0.46, "r²SCAN+rVV10 with spin–orbit coupling": 0.38}, "below_the_conduction_band_eV": {"HSE06": 1.37, "screened hybrid": 1.53, "r²SCAN+rVV10": 1.1, "rev-vdW-DF2": 1.03, "r²SCAN+rVV10 with spin–orbit coupling": 1.08}, "notes_on_the_results": {"caution": ["At the charge 0 the same atoms were 1.4 eV lower as another defect, in HSE06, which isn't counted."]}}, {"transition": "(0/-1)", "caution": "Some of these results are doubtful; see the notes after them.", "from_the_vacuum_eV": {"HSE06": -4.06, "screened hybrid": -4.01, "r²SCAN+rVV10": -3.97, "rev-vdW-DF2": -3.92, "r²SCAN+rVV10 with spin–orbit coupling": -3.97}, "above_the_valence_band_eV": {"HSE06": 1.66, "screened hybrid": 1.98, "r²SCAN+rVV10": 1.61, "rev-vdW-DF2": 1.62, "r²SCAN+rVV10 with spin–orbit coupling": 1.51}, "below_the_conduction_band_eV": {"HSE06": 0.32, "screened hybrid": 0.46, "r²SCAN+rVV10": -0.04, "rev-vdW-DF2": -0.12, "r²SCAN+rVV10 with spin–orbit coupling": -0.05}, "notes_on_the_results": {"caution": ["At the charge 0 the same atoms were 1.4 eV lower as another defect, in HSE06, which isn't counted."]}}], "agreement_of_the_methods": "HSE06, r²SCAN+rVV10 and rev-vdW-DF2 agree on the sign of the formation energy from the elements, and span 0.45 eV, or 13% of the largest. HSE06, screened hybrid, r²SCAN+rVV10 and rev-vdW-DF2 agree on its charge at mid-gap. From the vacuum, the 4 functionals' (+1/0) levels span 0.04 eV, or 2% of HSE06's gap. From the vacuum, the 4 functionals' (0/-1) levels span 0.14 eV, or 7% of HSE06's gap.", "states": [{"charge": 1, "method": "HSE06", "net_spin_μB": 2, "structure": "One Mn lies in the sheet's middle plane, in a hollow, with 3 Mo at 2.31 Å and 6 Se at 2.51 Å.", "largest_moments_μB": ["Mn 2.91", "Mo -0.36", "Mo -0.36", "Mo -0.35"], "Bader_charges_e": ["Mn +0.66"], "one_electron_levels_in_the_gap_eV": {"HSE06": ["1.12: up, empty, 60% on Mo, 31% on Se, 8% on Mn", "1.74 (×2): up, empty, 72% on Mo, 22% on Se, 6% on Mn", "1.84: down, empty, 60% on Mo, 30% on Se, 10% on Mn"], "r²SCAN+rVV10 with spin–orbit coupling": ["0.70: empty", "1.15: empty", "1.27 (×2): empty", "1.41 (×3): empty"]}, "charge_correction_eV": 0.73, "nearest_atoms": ["Mn 0.00 0.00 0.00", "Mo 2.00 -1.15 0.00", "Mo 0.00 2.31 0.00", "Mo -2.00 -1.15 0.00", "Se 1.67 0.97 -1.61", "Se 0.00 -1.93 -1.61", "Se 1.67 0.97 1.61", "Se -1.67 0.97 -1.61", "Se 0.00 -1.93 1.61", "Se -1.67 0.97 1.61", "Mo 3.34 1.93 0.00", "Mo 0.00 -3.86 0.00", "Mo -3.34 1.93 0.00"]}, {"charge": 0, "method": "HSE06", "net_spin_μB": 3, "structure": "One Mn lies 0.36 Å from the sheet's middle plane, in a hollow, with 3 Mo at 2.31 Å and 6 Se at 2.40 (×3) and 2.68 (×3) Å.", "largest_moments_μB": ["Mn 2.96", "Mo -0.19", "Mo -0.19", "Mo -0.19", "Mo 0.07", "Mo 0.07", "Mo 0.07"], "Bader_charges_e": ["Mn +0.67"], "one_electron_levels_in_the_gap_eV": {"HSE06": ["0.64: up, filled, 60% on Mo, 32% on Se, 8% on Mn", "1.77 (×2): up, empty, 72% on Mo, 22% on Se, 6% on Mn"], "r²SCAN+rVV10 with spin–orbit coupling": ["0.12: filled", "0.15: filled", "0.70: filled", "1.33 (×2): empty", "1.41: empty"]}, "nearest_atoms": ["Mn 0.00 0.00 -0.45", "Mo 1.98 -1.14 -0.11", "Mo 0.00 2.28 -0.11", "Mo -1.98 -1.14 -0.11", "Se 1.74 1.01 -1.77", "Se -1.74 1.01 -1.77", "Se 0.00 -2.01 -1.77", "Se 1.63 0.94 1.45", "Se 0.00 -1.88 1.45", "Se -1.63 0.94 1.45", "Mo 3.34 1.93 -0.06", "Mo 0.00 -3.86 -0.06", "Mo -3.34 1.93 -0.06"], "next_states_found": [{"higher_by_eV": {"HSE06": 0.46}, "net_spin_μB": 1, "structure": "One Mn lies 0.68 Å from the sheet's middle plane, in a hollow, with 3 Mo at 2.34, 2.40 and 2.51 Å and 6 Se at 2.36 (×2), 2.43, 2.61, 2.96 and 3.07 Å. Of the host's atoms, these have drawn together: Mo–Mo from 3.28 to 2.90 Å. Of the host's atoms, these have drawn apart: Mo–Se from 2.51 to 3.53 Å. The sheet bends by 0.2 Å across the cell. Its moments are opposed (a broken-symmetry state), so this isn't a true gap between multiplets."}]}, {"charge": -1, "method": "HSE06", "net_spin_μB": 2, "structure": "One Mn lies 0.94 Å from the sheet's middle plane, in a hollow, with 4 Se at 2.33 (×2), 2.41 and 2.80 Å and 3 Mo at 2.34, 2.42 and 2.55 Å. Of the host's atoms, these have drawn apart: Mo–Se from 2.51 to 3.58 Å. The sheet bends by 0.2 Å across the cell.", "largest_moments_μB": ["Mn 3.28", "Mo -1.05", "Mo -0.30", "Mo -0.27", "Mo 0.07", "Se 0.06", "Se 0.05"], "Bader_charges_e": ["Mn +0.69"], "one_electron_levels_in_the_gap_eV": {"HSE06": ["0.60: up, filled, 61% on Mo, 33% on Se, 6% on Mn", "1.81: up, empty, 70% on Mo, 26% on Se", "0.00: down, filled, 55% on Mo, 32% on Se, 13% on Mn", "0.11: down, filled, 70% on Mo, 26% on Se", "0.47: down, filled, 57% on Mo, 36% on Se, 6% on Mn"], "r²SCAN+rVV10 with spin–orbit coupling": ["0.01: filled", "0.07: filled", "0.15: filled", "0.49 (×2): filled", "1.38: empty"]}, "charge_correction_eV": 0.72, "nearest_atoms": ["Mn 0.00 0.00 -1.12", "Se 2.00 0.50 -2.20", "Se -2.06 0.83 -1.86", "Mo -0.41 2.03 -0.04", "Se -0.15 -2.27 -1.91", "Mo 1.81 -1.39 -0.32", "Mo -2.02 -1.28 -0.24", "Se 1.41 0.68 1.19", "Se -0.10 -2.05 1.29", "Se -1.87 0.65 1.48", "Mo 3.20 1.64 -0.24", "Se -0.24 3.75 -1.76"], "next_states_found": [{"higher_by_eV": {"HSE06": 0.2}, "net_spin_μB": 4, "structure": "One Mn lies 0.41 Å from the sheet's middle plane, in a hollow, with 3 Mo at 2.34 Å and 6 Se at 2.38 (×3) and 2.70 (×3) Å."}]}], "lowest_neutral_shapes_of_the_search": [{"method": "r²SCAN+rVV10, roughly, in the small cell", "above_the_lowest_eV": 0.0, "net_spin_μB": 3, "structure": "One Mn lies in the sheet's middle plane, in a hollow, with 3 Mo at 2.29 Å and 6 Se at 2.50 Å."}, {"method": "r²SCAN+rVV10, roughly, in the small cell", "above_the_lowest_eV": 0.92, "net_spin_μB": 3, "structure": "One Mo lies 0.53 Å along the normal and 0.97 Å sideways from a site of Mo, with 1 Mn at 2.32 Å, 6 Se at 2.43 (×2), 2.70, 2.72 (×2) and 3.02 Å and 4 Mo at 2.72 (×2) and 3.55 (×2) Å. From it, that site's other neighbours are 1 Se at 4.55 Å. One Mn lies 1.06 Å along the normal and 0.66 Å sideways from a site of Mo, with 4 Se at 2.25, 2.42 (×2) and 2.53 Å and 3 Mo at 2.32 and 2.90 (×2) Å."}, {"method": "r²SCAN+rVV10, roughly, in the small cell", "above_the_lowest_eV": 1.05, "net_spin_μB": 1, "structure": "One Mo lies in the sheet's middle plane, in a hollow, with 1 Mn at 2.47 Å, 6 Se at 2.49 (×2), 2.56 (×2) and 2.68 (×2) Å and 2 Mo at 2.50 and 2.52 Å. One Mn lies 1.34 Å sideways from a site of Mo, with 6 Se at 2.35 (×2), 2.49 (×2) and 2.92 (×2) Å and 3 Mo at 2.47, 2.52 and 2.54 Å. From it, that site's other neighbours are 2 Se at 3.76 Å."}], "the_same_neutral_atoms_as_another_defect": {"lower_by_eV": {"HSE06": 1.4, "r²SCAN+rVV10": 0.5}, "method": "HSE06", "net_spin_μB": 5, "structure": "One Mn lies 1.97 Å beyond the sheet's outer plane of atoms, in line with a site of Mo along the normal, with 3 Se at 2.75 Å."}, "run_times": ["r²SCAN+rVV10 single point in our DFT code (48 atoms): 16 s on 4 vCPUs (AMD EPYC).", "r²SCAN+rVV10 rough relaxations of the search, up to eight in turn, in our DFT code, 20 runs (49 atoms): 167 to 2,066 s each on 4 vCPUs (AMD EPYC 9755).", "relaxations with a learned potential, and not DFT (49 atoms): 5 s on one shared H100.", "relaxations with the learned potential PET-MAD, and not DFT (49 atoms): 101 s on 16 vCPUs (Intel Xeon).", "r²SCAN+rVV10 single point in our DFT code, 7 runs (108 to 109 atoms): 37 to 216 s each on 16 vCPUs (AMD EPYC, Intel Xeon 6975P-C, Intel Xeon Platinum 8488C).", "r²SCAN+rVV10 relaxation in our DFT code, 12 runs (109 atoms): 185 to 364 s each on 16 vCPUs (AMD EPYC 9755, Intel Xeon 6975P-C, Intel Xeon Platinum 8488C).", "HSE06 single point in our DFT code (108 atoms): 18 s on one H200.", "HSE06 relaxation in our DFT code, 19 runs (109 atoms): 19 to 53 s each on one H100.", "r²SCAN+rVV10 search for a lower electronic state in our DFT code, 8 runs (109 atoms): 483 to 1,583 s each on 16 vCPUs (AMD EPYC 9755, Intel Xeon 6975P-C).", "HSE06 search for a lower electronic state in our DFT code, 6 runs (109 atoms): 52 to 126 s each on one H100.", "screened hybrid single point in our DFT code (108 atoms): 23 s on one H200.", "screened hybrid single point with a search for a lower electronic state in our DFT code, 5 runs (109 atoms): 95 to 130 s each on one H100.", "rev-vdW-DF2 single point in our DFT code (108 atoms): 30 s on 16 vCPUs (AMD EPYC).", "rev-vdW-DF2 relaxation with a search for a lower electronic state in our DFT code, 5 runs (109 atoms): 241 to 377 s each on 16 vCPUs (Intel Xeon 6975P-C, Intel Xeon Platinum 8488C).", "r²SCAN+rVV10 spin–orbit single point in our DFT code (108 atoms): 14 s on one H200.", "r²SCAN+rVV10 spin–orbit single point with a search for a lower electronic state in our DFT code, 5 runs (109 atoms): 37 to 53 s each on one H100."]}